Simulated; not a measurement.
{"material": "amorphous Ga₁₄Sb₆Te₄₆.₄Se₃₃.₆", "family": "chalcogenide glasses", "design": {"Ge": 0, "As": 0, "Sb": 6, "Si": 0, "Ga": 14, "chalcogens": {"Te": 58, "Se": 42}}, "nominal_atomic_percent": {"Ga": 14, "Sb": 6, "Te": 46.4, "Se": 33.6}, "method": "One small cell of this glass, which a learned potential quenched from the melt. r²SCAN-D3 in the DFT code relaxed the atoms without spin, in a cell whose volume the potential had set, and HSE06 was run on the result. A gap lies between a cell's highest filled and lowest empty levels at Γ. The gap without tail states leaves about four orbitals per hundred atoms out of each band. The formation energy is from the elements' crystals, with no correction. The quench is many orders of magnitude faster than any real melt's, and the glass has no hydrogen or pores, so a deposited film may be denser or lighter. This composition may crystallise or unmix when it is really melted. In tests r²SCAN-D3 lowered the potential's resting cells by 20 to 75 meV/atom, so the potential's structures are approximate. No glass with Sb and without Ge was compared with measurements. In such selenides this potential has given Sb four Se at 2.72 Å, where measured Ge–Ga–Sb–Se glasses have three at 2.58 Å, so this network may be its artefact.", "check_against_measurements": "None of these values has been checked against measurements.", "atoms_in_the_cell": {"Ga": 11, "Sb": 5, "Se": 27, "Te": 37}, "shows_crystalline_order": false, "formation_energy_ev_per_atom": -0.151, "r2scan_gap_ev": 0.202, "r2scan_gap_without_tail_states_ev": 1.037, "hse06_gap_ev": 0.373, "hse06_gap_without_tail_states_ev": 1.368, "relaxation": {"converged": true, "steps": 26, "energy_change_ev": -3.806, "largest_force_left_ev_per_angstrom": 0.054}, "structure_from_the_learned_potential": {"cubic_cell_side_angstrom": 13.73, "positions_angstrom": {"Ga": [[3.606, 12.22, 9.083], [9.626, 11.191, 3.235], [0.036, 10.925, 4.156], [0.293, 7.609, 11.386], [7.031, 5.633, 1.276], [8.23, 0.52, 12.523], [10.736, 12.628, 10.172], [4.837, 12.158, 12.034], [6.705, 13.38, 4.054], [12.325, 13.607, 4.157], [9.423, 12.219, 6.606]], "Sb": [[1.77, 10.782, 12.687], [2.566, 5.832, 7.486], [0.069, 12.092, 7.361], [5.813, 4.835, 8.832], [10.668, 8.688, 10.757]], "Se": [[8.578, 13.216, 2.64], [0.916, 13.133, 4.799], [1.01, 5.526, 12.467], [5.689, 5.54, 3.302], [2.363, 10.856, 7.633], [0.697, 13.361, 0.767], [9.04, 11.596, 8.886], [11.964, 11.689, 2.658], [2.199, 8.959, 10.885], [9.985, 12.466, 12.581], [4.775, 11.943, 3.797], [4.157, 10.453, 13.582], [4.53, 4.371, 6.652], [12.364, 8.696, 12.747], [6.427, 7.725, 0.281], [12.961, 9.943, 6.152], [9.282, 6.582, 11.687], [12.194, 1.948, 2.98], [6.609, 3.812, 13.485], [7.368, 13.561, 6.381], [5.684, 11.425, 9.963], [11.257, 13.715, 6.314], [9.403, 5.502, 1.632], [4.275, 6.91, 9.215], [9.34, 10.216, 5.349], [2.579, 12.929, 11.242], [2.841, 7.763, 5.719]], "Te": [[6.638, 8.303, 10.573], [5.814, 9.651, 3.686], [10.942, 4.689, 11.687], [10.979, 5.017, 4.986], [1.807, 9.724, 2.713], [12.851, 3.171, 6.104], [11.923, 4.78, 8.915], [13.439, 1.612, 11.384], [4.001, 7.052, 13.527], [3.112, 1.488, 3.279], [5.183, 8.672, 6.192], [12.874, 11.177, 10.017], [5.798, 2.052, 3.398], [7.781, 1.468, 10.116], [12.757, 5.06, 0.236], [1.615, 3.106, 9.91], [5.987, 0.016, 13.694], [9.485, 7.396, 3.351], [3.343, 5.736, 2.394], [8.201, 8.458, 8.305], [8.163, 2.589, 6.869], [13.54, 6.825, 4.841], [8.463, 10.226, 12.055], [9.318, 2.413, 0.276], [8.184, 5.713, 7.548], [4.311, 0.683, 7.654], [11.787, 1.068, 0.625], [5.053, 1.883, 10.288], [1.164, 4.351, 4.509], [11.272, 1.413, 9.71], [9.101, 9.389, 1.388], [13.639, 7.799, 2.201], [4.348, 4.379, 12.451], [8.762, 3.25, 4.294], [2.262, 1.568, 0.626], [1.605, 1.563, 7.622], [13.024, 7.291, 8.887]]}}, "structure_relaxed_by_dft": {"cubic_cell_side_angstrom": 13.73, "positions_angstrom": {"Ga": [[3.565, 11.765, 8.842], [9.252, 11.373, 3.018], [13.429, 10.708, 3.861], [0.327, 7.551, 11.639], [7.1, 5.948, 1.218], [8.691, 0.951, 12.538], [10.895, 12.671, 10.065], [4.862, 11.996, 11.852], [6.338, 13.404, 4.092], [12.388, 13.557, 4.209], [9.427, 12.335, 6.614]], "Sb": [[1.659, 10.899, 12.616], [2.718, 6.265, 7.276], [0.158, 11.675, 7.19], [5.846, 4.886, 8.627], [10.772, 8.857, 11.257]], "Se": [[7.93, 13.226, 2.33], [0.927, 12.671, 4.698], [1.238, 5.369, 12.159], [5.737, 5.466, 3.318], [2.252, 10.204, 7.645], [0.91, 13.587, 0.507], [8.951, 11.987, 8.948], [11.654, 11.885, 2.606], [2.337, 8.783, 11.229], [10.216, 12.742, 12.496], [4.679, 11.774, 4.636], [3.989, 11.005, 0.101], [4.202, 4.223, 6.725], [12.442, 8.412, 13.192], [6.115, 8.01, 0.486], [12.432, 9.908, 5.906], [9.022, 6.858, 11.755], [12.717, 1.933, 3.115], [6.853, 4.086, 13.51], [7.319, 13.697, 6.427], [5.625, 10.983, 9.853], [11.357, 13.679, 6.353], [9.284, 5.802, 2.068], [4.456, 6.978, 9.144], [8.691, 10.573, 5.199], [2.693, 12.795, 10.94], [3.318, 7.838, 5.259]], "Te": [[7.105, 8.352, 10.866], [5.322, 9.937, 2.992], [10.971, 4.522, 12.151], [10.702, 4.588, 4.921], [1.225, 9.314, 2.302], [12.789, 3.099, 6.074], [11.882, 4.802, 9.5], [0.218, 1.373, 11.012], [3.781, 7.003, 13.711], [2.748, 1.84, 3.425], [5.88, 7.913, 4.893], [12.829, 10.982, 10.057], [5.463, 2.101, 3.592], [8.443, 2.339, 10.308], [13.341, 3.783, 13.51], [1.818, 2.994, 9.519], [6.096, 0.397, 12.978], [9.107, 7.727, 3.798], [3.437, 5.507, 2.406], [8.164, 8.716, 8.31], [8.311, 2.311, 6.815], [13.419, 7.084, 5.359], [8.418, 10.776, 12.451], [9.579, 2.57, 0.737], [8.224, 6.036, 7.526], [4.162, 0.171, 7.352], [12.136, 1.066, 0.742], [5.585, 2.008, 10.69], [1.018, 4.642, 4.87], [11.494, 1.538, 9.691], [9.063, 9.301, 1.375], [12.834, 7.573, 2.693], [4.661, 4.489, 12.236], [9.125, 2.489, 4.08], [2.4, 1.874, 0.658], [1.633, 1.143, 7.429], [12.593, 7.513, 9.369]]}}, "run_times": ["a learned potential's quench at 0.5 K/ps in LAMMPS, 4 melts to a run, 4 runs (399 to 401 atoms): 6,125 to 7,529 s each on 4 vCPUs (AMD EPYC).", "a learned potential's quench of 6 small cells in LAMMPS (80 atoms): 233 s on 4 vCPUs (Intel Xeon).", "r²SCAN-D3 relaxation, 6 runs (80 to 81 atoms): 225 to 657 s each on 16 vCPUs (AMD EPYC, Intel Xeon).", "r²SCAN-D3 single point, 6 runs (80 to 81 atoms): 9 to 50 s each on 16 vCPUs (AMD EPYC, Intel Xeon).", "HSE06 single point, 6 runs (80 to 81 atoms): 36 to 103 s each on 16 vCPUs (AMD EPYC, Intel Xeon)."]}